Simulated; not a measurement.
{"formula": "KNaGa2I4", "space_group": "P2/m", "property": "orbital make-up of the electronic states", "method": {"name": "r²SCAN+rVV10, with Löwdin's projections of the states", "program": "our DFT code", "known_error": "In our tests on 61 crystals, our DFT code and VASP agreed within 0.05 eV on a centre and 1 point on a share nine times in ten, but another choice of orbitals often changes a share by 10 to 60% of itself, and typically moves a centre by 0.1 eV, or by 0.3 for an early metal's d and 0.7 for a metal's p."}, "notes": ["Our DFT code projects the states on free atoms' orbitals, made orthogonal by Löwdin's method, and our own script averages over energy, so counts and shares are approximate.", "A shell's centre is the mean energy of the middle 80% of its filled states, over all its element's atoms, and its marks are the means around their 10% and 90% points. Its count includes its share of the bonds, so a formally empty shell has one too.", "Energies are from the valence-band top, and states are counted down to −17 eV. A shell may have gaps between its marks, so its centre is a mean and needn't be a level. Weight in a distant band can pull a mark far out, and the centre too.", "The shares of the highest filled and the lowest empty state are means over any states that are degenerate with them. Those within 0.3 eV can differ, since a flatter band nearby can outweigh that state.", "The rest of the states lies in shells that aren't named, such as most elements' outer s, or in no orbital, as between the atoms. Most metals' empty p shells aren't projected on, so their neighbours' counts and shares take in part of that weight.", "These states are calculated without spin–orbit coupling, which would split I 5p.", "The remaining notes are on the crystal's structure and ground state.", "The gap of a halide in r²SCAN+rVV10 is typically 25 to 35% too narrow, by our tests."], "structure": {"cell": {"a": 8.139, "b": 4.682, "c": 8.153, "beta": 109.28}, "sites": [["K", "1a", 0, 0, 0], ["Na", "1f", 0, 0.5, 0.5], ["Ga", "1e", 0.5, 0.5, 0], ["Ga", "1g", 0.5, 0, 0.5], ["I", "2m", 0.2501, 0, 0.7391], ["I", "2n", 0.2582, 0.5, 0.2642]], "relaxed_in": "r²SCAN+rVV10", "starting_structure": "a calculated one from the Alexandria database"}, "values": {"filled_shells": {"K 3p": {"electrons_per_atom": 6.0, "centre_eV": -13.29, "lower_mark_eV": -13.4, "upper_mark_eV": -13.0}, "Ga 4s": {"electrons_per_atom": 2.0, "centre_eV": -3.39, "lower_mark_eV": -4.8, "upper_mark_eV": -0.2}, "Ga 4p": {"electrons_per_atom": 1.0, "centre_eV": null, "lower_mark_eV": null, "upper_mark_eV": -1.7}, "I 5p": {"electrons_per_atom": 5.4, "centre_eV": -1.88, "lower_mark_eV": -3.4, "upper_mark_eV": -0.8}}, "shares_within_0.3_eV_of_the_valence_band_top_percent": {"I 5p": 61, "Ga 4s": 36, "the rest": 3}, "shares_within_0.3_eV_of_the_conduction_band_bottom_percent": {"Ga 4p": 72, "I 5p": 4, "the rest": 24}, "shares_of_the_highest_filled_state_percent": {"I 5p": 63, "Ga 4s": 35, "the rest": 2}, "shares_of_the_lowest_empty_state_percent": {"Ga 4p": 69, "I 5p": 1, "the rest": 31}}, "ground_state": {"method": "r²SCAN+rVV10", "program": "our DFT code", "energy_above_hull_meV_per_atom": 117, "magnetic_order": "none"}, "notes_on_the_results": {"notes": ["Part of Ga 4p lies far down, among the s bands, which pull its lower mark down to −12.0 eV, and can pull its centre too, which comes out at −3.56 eV, so neither is given as a value.", "The highest energy at which K 3p holds most of the states is −13.20 eV, and the next band begins 0.80 eV above that."]}, "run_times": {"this_property": ["Our DFT code, r²SCAN+rVV10 single point with density of states (8 atoms, 96 k-points, 768-point k-mesh for the density of states): 45 s on 16 vCPUs (Intel Xeon)."]}}